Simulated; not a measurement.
{"reaction": "[BaCl2]2 → 2 BaCl2", "what": "Splitting the dimer of barium dichloride, in the gas", "about": "Each species is calculated as one uncharged molecule in vacuum, in its lowest form found, whatever its form in a real solid, liquid or vapour. Molecules are chosen to fill series, and some have never been made.", "series": ["Splitting the dimer of MCl2, in the gas", "Splitting the dimer of BaZ2, in the gas"], "method": {"program": "The DFT code, in Gaussian basis sets, with all electrons and scalar relativity (X2C).", "structures": "Shapes, conformers and spins were searched with the learned potential OrbMol-v2. The lowest few of each spin were then relaxed in PBE0-D3(BJ), which also gave the harmonic vibrations. That used x2c-TZVPPall on C and H, and the energies' basis on other atoms.", "energies": "Single points on those structures, each with a search for lower electronic states, in x2c-TZVPPall (quadruple zeta from K on) with added diffuse functions, and with no counterpoise correction. Open shells are unrestricted, and so is a singlet where that lowers it. Each species has the spin that is lowest in ωB97M-V, which is the main method. ωB97M(2) is a double hybrid.", "CCSD(T)": "On restricted Hartree–Fock orbitals, in x2c-TZVPPall, plus MP2's change on going to x2c-QZVPPall with added diffuse functions. Hf to Hg instead have cc-pwCVTZ-PP and cc-pwCVQZ-PP, with core potentials. The valence is correlated, with any shells just under it, and the rest is frozen. It isn't extrapolated to a complete basis.", "thermal_terms": "An ideal gas at 1 bar, of rigid rotors with PBE0-D3(BJ)'s unscaled harmonic vibrations. The entropy of modes under about 100 cm⁻¹ is damped by Grimme's formula. Only one conformer counts, so entropies and free energies of floppy molecules are rough. All the methods share these terms, and the spin–orbit shift.", "charges_and_bond_orders": "Intrinsic charges and spin populations come from the DFT code's own form of intrinsic atomic orbitals, and bond orders are Wiberg–Mayer indices in similar orbitals.", "spin_orbit_coupling": "Its shift is that of self-consistent two-component PBE0, in a triple-zeta basis with spin–orbit core potentials on heavy atoms. A light degenerate radical has its first-order lowering instead, and a free F, Cl or Br atom has its hydride's shift plus that lowering (an atom's from the DFT code's built-in PBE atom)."}, "check_against_measurements": "This reaction counts as unchecked, as the check had too few cases like it. On 20 measured enthalpies of splitting dimers (halides of Li, Na, K, Al, Ga, In, Sn and Fe, and Al2Me6), ωB97M-V is off by a mean of 5 kJ/mol (3.1%), and passes the marks that were set beforehand.", "check_of_the_search": "Of 139 random reactions that were searched again, with 2.5 times the effort and other random starts, 0 of 263 species and 2 of 32 saddles came out over 4 kJ/mol lower. The largest fall in a barrier was 41 kJ/mol (13%). The reaction enthalpies moved by a mean of 0.1 kJ/mol (0.04%). That leaves out 1 whose repeat hadn't ended.", "products_less_reactants": {"enthalpy_at_298_K_kJ_per_mol": {"ωB97M-V": 233.2, "PBE0-D3(BJ)": 219.6, "r²SCAN-D4": 219.8, "ωB97M(2)": 235.5, "CCSD(T)": 234.9}, "agreement": "The 5 values agree on its sign. They span 16 kJ/mol, or 7% of ωB97M-V's.", "its_parts_kJ_per_mol": {"ωB97M-V electronic energy": 238.4, "spin–orbit shift": -0.2, "PBE0-D3(BJ) zero-point energy": -2.9, "heating to 298 K": -2.1}, "PBE0-D3(BJ)_entropy_at_298_K_J_per_mol_K": 176, "ωB97M-V_Gibbs_energy_at_1_bar_kJ_per_mol": {"298 K": 181, "500 K": 143, "700 K": 106}, "D3(BJ)_dispersion's_part_of_PBE0's_value_kJ_per_mol": 13.8}, "ceilings_on_the_rate": {"method": "A rough ceiling, as no path was searched: the equilibrium constant, times the rate at which the two products would rejoin if every collision of hard spheres 5 Å across did so, and at most kT/h. A barrier to rejoining, a change of spin or the need to line up makes the real rate lower, perhaps by powers of ten. It's the forward rate alone, in the high-pressure limit, so a small molecule at a reactor's pressure can be far slower, and a surface far faster. The rates aren't checked against measurements, and an error of 10 kJ/mol changes one 8-fold at 300 °C. The methods share their entropies, whose error can be tenfold too, and isn't in the spread.", "200 °C": {"log10_of_the_rate_per_s": {"ωB97M-V": -7.1, "PBE0-D3(BJ)": -5.6, "r²SCAN-D4": -5.6, "ωB97M(2)": -7.3, "CCSD(T)": -7.3}, "spread_across_methods_in_powers_of_ten": 1.8, "in_ωB97M-V": {"set_by": "the products' parting", "ΔH_kJ_per_mol": 230, "log10_of_the_prefactor_of_exp(−ΔH/RT)_per_s": 18.3}}, "300 °C": {"log10_of_the_rate_per_s": {"ωB97M-V": -2.6, "PBE0-D3(BJ)": -1.3, "r²SCAN-D4": -1.4, "ωB97M(2)": -2.8, "CCSD(T)": -2.7}, "spread_across_methods_in_powers_of_ten": 1.4, "in_ωB97M-V": {"set_by": "the products' parting", "ΔH_kJ_per_mol": 229, "log10_of_the_prefactor_of_exp(−ΔH/RT)_per_s": 18.3}}, "400 °C": {"log10_of_the_rate_per_s": {"ωB97M-V": 0.6, "PBE0-D3(BJ)": 1.6, "r²SCAN-D4": 1.6, "ωB97M(2)": 0.4, "CCSD(T)": 0.4}, "spread_across_methods_in_powers_of_ten": 1.2, "in_ωB97M-V": {"set_by": "the products' parting", "ΔH_kJ_per_mol": 227, "log10_of_the_prefactor_of_exp(−ΔH/RT)_per_s": 18.2}}}, "species": [{"species": "[BaCl2]2", "name": "barium dichloride dimer", "formula": "Ba2Cl4", "spin": "singlet", "starts_relaxed": {"by the learned potential": 56, "by DFT, until clearly higher": 4}, "in_PBE0-D3(BJ)": {"bonds_to_the_centre": [{"ligand": "Cl", "count": 1, "distances_Å": {"Ba–Cl": 2.749}, "bond_order": 0.31, "relaxed_force_constant_N_per_m": 108, "ligand's_intrinsic_charge_e": -0.95}, {"ligand": "Cl", "count": 3, "binds": "bridging", "distances_Å": {"Ba–Cl": [2.829, 3.076]}, "sum_of_those_bonds'_orders": 0.38, "ligand's_intrinsic_charge_e": -0.9}], "angles_degrees": {"Cl–Ba–Cl": [77, 134]}, "distance_between_the_centres_Å": 3.913, "bond_order_between_the_centres": 0.0, "centre's_charge_e": {"intrinsic": 1.82, "Bader": 1.61}, "dipole_moment_D": 12.82, "highest_filled_level_eV": -7.16, "orbital_gap_eV": 5.38, "zero_point_energy_kJ_per_mol": 9.9, "entropy_at_298_K_J_per_mol_K": 455, "strongest_harmonic_infrared_bands_[cm⁻¹,km/mol]": [[124, 8], [164, 66], [216, 125], [242, 49], [258, 98]], "atoms_Å": "Ba 0.000 0.000 0.000; Cl 0.038 -0.015 2.749; Cl -2.156 -0.573 -2.117; Ba -0.052 0.020 -3.913; Cl 1.540 -1.537 -2.171; Cl 0.528 2.144 -2.139"}}, {"species": "BaCl2", "name": "barium dichloride", "formula": "BaCl2", "spin": "singlet", "starts_relaxed": {"by the learned potential": 8, "by DFT, until clearly higher": 3}, "in_PBE0-D3(BJ)": {"bonds_to_the_centre": [{"ligand": "Cl", "count": 2, "distances_Å": {"Ba–Cl": 2.717}, "bond_order": 0.34, "relaxed_force_constant_N_per_m": 116, "ligand's_intrinsic_charge_e": -0.94}], "angles_degrees": {"Cl–Ba–Cl": [128]}, "centre's_charge_e": {"intrinsic": 1.88, "Bader": 1.6}, "dipole_moment_D": 6.98, "highest_filled_level_eV": -7.61, "orbital_gap_eV": 5.78, "zero_point_energy_kJ_per_mol": 3.5, "entropy_at_298_K_J_per_mol_K": 315, "strongest_harmonic_infrared_bands_[cm⁻¹,km/mol]": [[272, 167]], "atoms_Å": "Ba 0.000 0.000 0.000; Cl 2.397 1.266 -0.179; Cl -2.344 0.679 -1.195"}}], "notes_on_the_results": {"remarks": ["The dimer is bridged by 3 Cl."]}, "run_times": ["search over shapes, conformers and spins, with the learned potential OrbMol-v2, 2 runs (3 to 6 atoms): 18 to 49 s each on 4 vCPUs (AMD EPYC).", "PBE0-D3(BJ) relaxations and vibrations, in the DFT code (6 atoms): 663 s on 8 vCPUs (AMD EPYC).", "single points in four functionals, with PBE0's charges and bond orders, in the DFT code (6 atoms): 104 s on 8 vCPUs (AMD EPYC).", "PBE0-D3(BJ) relaxations and vibrations, in the DFT code (3 atoms): 109 s on 4 vCPUs (AMD EPYC).", "single points in four functionals, with PBE0's charges and bond orders, in the DFT code (3 atoms): 38 s on 4 vCPUs (AMD EPYC).", "PBE0 single points without and with spin–orbit coupling, in the DFT code, 2 runs (3 to 6 atoms): 9 to 21 s each on 4 vCPUs (AMD EPYC).", "CCSD(T) in a triple-zeta basis, and MP2 in a quadruple-zeta one, in the DFT code (6 atoms): 199 s on 16 vCPUs (Intel Xeon).", "CCSD(T) in a triple-zeta basis, and MP2 in a quadruple-zeta one, in the DFT code (3 atoms): 11 s on 8 vCPUs (AMD EPYC)."]}